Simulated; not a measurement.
{"formula": "FrSnBr3", "space_group": "Pm-3m", "property": "electric field gradients and quadrupole couplings", "method": {"name": "r²SCAN+rVV10", "program": "dft", "known_error": "In our tests on 74 crystals, 83 quadrupole couplings of various elements lay typically 10% from the measured ones, and within 25% four times in five, though small ones can be far off."}, "notes": ["The gradients are for atoms at rest. Vzz is the tensor's principal value of largest size. A coupling is the size of eQVzz/h, for the isotope's tabulated quadrupole moment Q (Stone, IAEA, INDC(NDS)-0833, 2021).", "Spin–orbit coupling is left out, which can move the gradients at and beside Sn. In our tests it moved some heavy elements' by next to nothing, and Bi's in Bi₂Se₃ by over half.", "The remaining notes are on the crystal's structure and ground state.", "Nearly all the compounds of Fr from which the hull is built are copies of like elements' compounds, so a missing competing phase is likelier than usual.", "The ground state's two gaps alone don't show whether spin–orbit coupling has inverted the bands.", "With spin–orbit coupling a gap in r²SCAN+rVV10 is usually too narrow, unless the bands are inverted, so it needn't be nearer the real one than the gap without."], "caution": "The crystal's structure or ground state is in some doubt; see the notes after the results.", "values": {"sites": {"Fr": {"Vzz_1e21_V_per_m2": 0.0}, "Sn": {"Vzz_1e21_V_per_m2": 0.0}, "Br": {"Vzz_1e21_V_per_m2": 23.2, "asymmetry": 0.0, "Vzz_axis": "along ⟨100⟩ (towards a neighbouring Sn)", "isotope": "79Br", "quadrupole_coupling_size_MHz": 173, "highest_NQR_line_MHz": 86.4}}}, "structure": {"cell": {"a": 5.784}, "sites": [["Fr", "1a", 0, 0, 0], ["Sn", "1b", 0.5, 0.5, 0.5], ["Br", "3c", 0, 0.5, 0.5]], "relaxed_in": "r²SCAN+rVV10", "starting_structure": "a guess, made by putting other elements into another crystal's structure, with its cell estimated from like compounds, by learned potentials and a fit to DFT's volumes"}, "ground_state": {"method": "r²SCAN+rVV10", "program": "dft", "energy_above_hull_meV_per_atom": 0, "magnetic_order": "none"}, "notes_on_the_results": {"notes": ["Among the atoms of Br, Vzz lies along 3 different directions.", "By Löwdin's projections, Br's p orbital along the axis of Vzz holds 1.63 electrons, and the two across it 1.93 each on average. These counts move charge from anions to cations, so they compare only between sites with like neighbours, and to about 0.03 electron. In our tests such counts followed large changes of a gradient, but not always those of about 10%.", "The remaining notes are on the crystal's structure and ground state.", "In r²SCAN+rVV10, a gap as narrow as this crystal's is often half the real one, or less."]}, "run_times": {"this_property": ["r²SCAN+rVV10 single point with electric field gradients (5 atoms, 256 k-points): 13 s on 4 vCPUs (Intel Xeon).", "r²SCAN+rVV10 single point (5 atoms, 256 k-points): 14 s on 4 vCPUs (Intel Xeon).", "Together these used 1.8 vCPU-minutes."]}}